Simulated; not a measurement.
{"film": "amorphous Ga–Zn oxide (Ga:Zn = 5:1)", "defect": "two H in an oxygen vacancy", "method": "Plane-wave PAW DFT in VASP 6.6.1, with the potentials In_d, Ga_d_GW, Zn, O and H, at 450 eV, in a periodic amorphous cell of about 72 metal atoms, made self-consistent at the one k-point (¼, ¼, ¼). Each run begins with a rough one in PBEsol, which in a charged cell gives a BRMIX warning, as it starts from neutral atoms. Every run is a single point at a structure that r²SCAN relaxed in our DFT code, in a cell that a learned potential had quenched. A defect's structure is a minimum from a search about one site. It needn't be the lowest there, nor its charge the stable one. The cell has one defect for about 100 O, and a uniform background cancels any charge. Its O are matched to the perfect film's by the least movement, which also names any vacant site, and a distance from the defect is from the nearest of that site and its H. r²SCAN and LAK are meta-GGAs, and HSE06 is a screened hybrid. A shift is a core electron's binding energy, as XPS sees it, less its element's mean in the perfect cell. An initial-state shift has no hole, and is that of the depth of r²SCAN's 1s level, for the metals too. A shift with the hole comes from the cost in total energy of taking an electron from one atom's O 1s, In 3d, Ga 2p or Zn 2p shell and out of the cell, while the valence electrons relax, without spin, and the atoms and the other core electrons are held. That cost less the 1s level's depth is set against its mean over eight O, or two atoms of that metal, drawn at random from the perfect cell, and the difference is added to the initial-state shift. A defect's cell is aligned with the perfect one on the levels of the half of the atoms that lie furthest from the defect. The atoms described are any hydroxyl's O, the nearest metal to any H on metal and, where electrons are trapped, the nearby metal or pair of metals whose spheres gain most s electrons in r²SCAN. Beside an H, those must also match the metals that hold the electrons in our DFT code. If that leaves no O or no metal, the most changed one is added, which is that within 4 Å whose 1s level the defect moves most, up or down. In, Ga and Zn count as bonded to O within 2.65, 2.35 and 2.5 Å, and to H within 2.45, 2.2 and 2.25, and H to O within 1.3.", "film's_making": "The film is modelled by 8 cubic, periodic and stoichiometric cells of 174 atoms, with no surface and no hydrogen of their own. A learned potential cooled each from a melt, at 10 K/ps from 1,900 to 700 K, at no pressure. r²SCAN relaxed the cells to zero pressure, though a cube keeps a shear stress of about 1 GPa, and aged them: it put a vacancy (neutral, and +2) or a proton at each O, or a hydride beside each metal atom, relaxed, undid that and relaxed again, and kept any form that was over 0.04 eV lower with no O–O or metal–metal bond. A wider search can still find lower ones. A sputtered or ALD film isn't made so, and its structure may differ.", "known_errors": "An initial-state shift can have the wrong sign beside a defect: in our first 450 or so defects, r²SCAN's hole added 0.4 to 1.0 eV at a hydroxyl, and took 0.3 to 1.0 eV from a metal with trapped electrons, 0.2 ± 0.1 from a hydride's metal and 0.1 ± 0.2 from an O beside a vacancy. Beside a charged defect that was alone, with no free carriers, the shifts would be roughly 0.2 eV higher for each positive charge and lower for each negative one, which can be 100% of them, and that isn't added. The few drawn atoms leave the zero of the shifts with a hole unsure by about 0.04 eV, or 8% of a shift of 0.5 eV. In five defects' cells, a cutoff of 600 eV or four k-points moved r²SCAN's shifts by at most 0.01 eV, or 2% of their mean size. Between gases, such shifts were within about 5% of those of PySCF with all electrons, though each metal had only two or three gases. No larger cell was tried, and no second code has repeated a film.", "lab_check": "Against hydroxyls' measured O 1s shifts in eight crystalline hydroxides and oxyhydroxides, r²SCAN's were 14% (0.16 eV) off on average, mostly too small, which passes our bar of 25%. LAK's and HSE06's were 12% off. In amorphous InGaZnO₄, ZnGa₂O₄ and ZnAl₂O₄, seven separations of O 1s from a metal's line, less the same in that metal's own oxide, were 92% (0.23 eV) off in r²SCAN, which misses that bar, though the sources themselves scatter by 0.1 to 0.3 eV. The shifts of metal–metal bonds in GaSe and InSe had the right sign and were 33% too small, but are too few for a test. No shift at a vacancy or a hydride was checked.", "series": "XPS shifts: pairs of H in oxygen vacancies in amorphous Ga–Zn oxide (Ga:Zn = 5:1)", "cell": {"name": "cell 8, site 132", "atoms_with_no_defect": "Ga60 Zn12 O102", "side_Å": 12.8, "film's_density_g/cm³": 5.2}, "charge": "+2", "hydrogen_is": "one H on metal and a hydroxyl", "metals_about_the_vacant_site_in_the_perfect_film": "Ga3", "atoms_within_4_Å_of_the_defect_or_described_below,_by_their_numbers_in_this_cell,_xyz_in_Å": "the vacant site: 0.61 0.43 0.27; H 173: 0.00 0.00 0.00; H 174: 1.38 2.53 -1.37; O 130: 0.74 2.61 -0.64; Ga 39: -0.58 1.26 -0.74; O 164: 1.90 0.11 1.59; Ga 59: 0.20 -0.62 1.91; Ga 50: 2.64 -0.33 0.02; O 98: 3.28 3.92 -1.75; Ga 11: 1.27 4.01 0.52; O 166: 3.21 0.82 -1.35; O 114: 2.03 2.33 -3.78; O 77: 0.43 -2.28 1.12; Ga 49: 0.58 -2.53 -0.71; O 144: -1.49 0.06 2.25; O 135: -2.19 1.67 0.00; O 74: -0.80 0.90 -2.51; O 104: 1.99 -1.50 -1.28; Ga 31: 3.79 2.60 -2.99; O 134: -0.92 -2.14 -1.73; O 112: 0.69 4.97 -3.03; O 96: 1.20 5.51 -0.50; Ga 46: 0.91 3.71 -4.29; O 155: 2.91 3.65 1.25; Ga 33: 2.35 5.53 -2.15; Zn 66: 4.34 3.43 -0.15; Ga 27: -1.51 -0.72 -3.05; Ga 19: -2.88 1.16 1.67; Zn 70: 2.94 1.15 2.86; Ga 58: 2.92 -0.52 -2.69; Zn 67: -1.16 5.04 -2.39; O 81: -2.13 3.31 -2.29; O 87: 1.24 1.69 3.75; O 146: 0.19 -0.83 3.81; O 138: 0.08 4.05 1.91; Ga 15: -2.73 -2.54 -1.04; O 148: -3.48 -1.77 0.57; O 131: 4.40 -0.78 0.27", "atoms": [{"line": "O 1s of atom 130", "is": "a hydroxyl's O", "neighbours_(and_how_many_O_each_metal_has)": "Ga at 1.89 Å (4 O), Ga at 1.89 Å (3 O); H at 0.973 Å", "from_the_defect_Å": 0.97, "in_the_perfect_film": "Ga at 1.81 Å (4 O), Ga at 1.82 Å (4 O), Zn at 2.09 Å (4 O)", "moved_from_there_Å": 0.81, "initial-state_shift_in_r²SCAN_eV": 1.32, "of_which_the_change_from_the_perfect_film_eV": 1.83, "shift_with_the_hole_eV": {"r²SCAN": 2.1, "LAK": 2.23, "HSE06": 2.14}}, {"line": "Ga 2p of atom 39", "is": "the nearest metal to an H on metal", "neighbours": "O at 1.82, 1.82 and 1.89 Å; H at 1.58 Å; nearest metal Ga at 3.12 Å", "from_the_defect_Å": 1.58, "in_the_perfect_film": "O at 1.81, 1.84, 1.85 and 1.86 Å; nearest metal Ga at 3.09 Å", "moved_from_there_Å": 0.28, "initial-state_shift_in_r²SCAN_eV": 0.36, "of_which_the_change_from_the_perfect_film_eV": 0.8, "shift_with_the_hole_eV": {"r²SCAN": 0.26, "LAK": 0.29, "HSE06": 0.28}}], "other_atoms_within_4_Å": {"columns": "the atom (and its neighbours), its distance from the defect in Å, its initial-state shift in r²SCAN, and the change in that from the perfect film, in eV", "rows": ["O 164 (Ga2Zn, was Ga2Zn2) 1.88 0.66 0.46", "Ga 59 (4 O and 1 H, was 5 O) 1.99 0.51 0.46", "Ga 50 (4 O, was 5 O) 2.19 0.33 0.29", "O 98 (Ga2Zn) 2.38 -0.15 0.22", "Ga 11 (4 O) 2.40 0.08 0.40", "O 166 (Ga3) 2.50 0.18 0.25", "O 114 (Ga3) 2.50 -0.14 0.16", "O 77 (Ga2Zn) 2.58 0.24 0.34", "Ga 49 (4 O) 2.69 0.20 0.17", "O 144 (Ga3) 2.70 0.28 0.29", "O 135 (Ga3) 2.75 0.10 0.27", "O 74 (Ga3) 2.79 0.10 0.21", "O 104 (Ga3) 2.80 0.64 0.42", "Ga 31 (5 O) 2.90 -0.05 0.08", "O 134 (Ga3Zn) 2.90 0.47 0.04", "O 112 (Ga2Zn) 3.04 -0.08 0.33", "O 96 (Ga3) 3.11 -0.11 0.21", "Ga 46 (4 O) 3.19 -0.31 0.09", "O 155 (Ga2Zn) 3.23 0.22 -0.04", "Ga 33 (5 O) 3.25 0.01 0.17", "Zn 66 (4 O) 3.32 -0.13 0.00", "Ga 27 (5 O) 3.47 -0.11 0.02", "Ga 19 (5 O) 3.53 -0.11 0.12", "Zn 70 (4 O) 3.57 0.36 -0.04", "Ga 58 (5 O) 3.66 0.41 0.09", "Zn 67 (4 O) 3.72 0.04 0.35", "O 81 (Ga2Zn) 3.72 -0.23 0.16", "O 87 (Ga2Zn) 3.76 -0.35 -0.08", "O 146 (Ga4) 3.78 0.59 0.16", "O 138 (Ga2Zn) 3.84 0.27 0.31", "Ga 15 (5 O) 3.87 0.09 -0.07", "O 148 (Ga2Zn) 3.94 0.02 -0.04", "O 131 (Ga3) 3.98 0.08 0.36"]}, "initial-state_shifts_in_r²SCAN_of_the_cell's_100_O_other_than_a_hydroxyl's": {"mean_change_from_the_perfect_film_of_the_19_within_4_Å_eV": 0.21, "greatest_eV": {"here": 0.89, "at_the_same_sites_in_the_perfect_film": 0.9}, "number_over_+0.8_eV": {"here": 2, "at_the_same_sites_in_the_perfect_film": 2}}, "rough_addition_to_the_shifts_beside_the_defect_if_it_were_alone,_with_no_background_or_free_carriers,_as_a_point_charge_in_the_film's_calculated_static_permittivity_eV": 0.48, "mean_seconds_for_one_hole_on_16_vCPUs,_with_the_last_two_starting_from_r²SCAN's_orbitals": {"the start in PBEsol": 271, "r²SCAN": 360, "LAK": 365, "HSE06": 3028}, "run_times": ["r²SCAN ground state, with core levels and field gradients, in VASP, 2 runs (174 to 175 atoms): 509 to 838 s each on 16 vCPUs (Intel Xeon).", "single points with a core hole in r²SCAN, then LAK, then HSE06, in VASP, 2 runs (175 atoms): 3,762 to 4,289 s each on 16 vCPUs (AMD EPYC, Intel Xeon).", "LAK ground state, with core levels and field gradients, in VASP (175 atoms): 766 s on 16 vCPUs (AMD EPYC).", "HSE06 ground state, with core levels and field gradients, in VASP (175 atoms): 3,136 s on 16 vCPUs (Intel Xeon)."]}